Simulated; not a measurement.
{"property": "segregation of a dopant, solute or vacancy to a planar fault", "host": "Os", "host_structure": "hcp", "fault": "I2 stacking fault on (0 0 0 1)", "guest": "Fe on a site of Os", "series": ["Guests on sites of Os at the I2 stacking fault on (0 0 0 1) in hcp Os"], "definition": "A segregation energy is that of the cell with the guest at a site, less that with it at the reference, 11.9 Å from the fault's middle. A negative one means that the fault binds the guest.", "method": "r²SCAN in our DFT code, with plane waves and PAW, in a fixed periodic cell of 144 sites, in which the faults lie 26 Å apart and the guest 9.5 Å from its images. The learned potential PET-MAD, which knows no charge, relaxed 15 starts, with the guest or its neighbours pushed off each site. r²SCAN relaxed every atom, from each ideal site, keeping each start's symmetry. The plane waves faded out smoothly about a cutoff of 540 eV, with Gaussian smearing of 0.2 eV, and energies are taken to zero width. It was relaxed on 4×4×1 k-points, and its energy is on 7×7×2. Our DFT code's search for lower electronic states ran on each final structure, on the coarser mesh, and included magnetic ones. PBEsol and RPBE repeated the main sites as single points on r²SCAN's structures, at 390 and 390 eV. The structures were scaled by 0.997 for PBEsol and 1.010 for RPBE, which brings the pure host to that functional's own volume. There is no spin–orbit coupling, and no vibration or temperature. Neighbours are listed out to 3.26 Å, or to 1.22 times the nearest one's distance if that is more.", "known_errors": "No segregation energy has been checked directly. The changes that they imply in an intrinsic fault's energy missed their check against four measured alloys of Cu and Ag, with 5 to 10% of solute: all fell, as measured, but the median error was 75% (8 mJ/m²), and the three of Cu fell too far. Wider or longer cells, or denser k-meshes, moved the energies of ten substitutional solutes in nonmagnetic elemental metals by 0.005 eV (5%) on average, and at most by 0.02. Larger cells weren't tried in compounds. A search with three times the starts and no symmetry changed one of 13 cases drawn at random, none of them an interstitial, by over 0.01 eV. That was Ni in TiN, by 0.06, which can leave its site in several directions. A metal's expansion is an estimate, corrected by the finer mesh's stress and a guessed stiffness, and can differ by 0.05 Å from its relaxed structure's.", "doubts": ["Some of these results are doubtful; see the notes after them."], "segregation_energy_on_the_site_nearest_the_fault's_middle_eV": {"r2SCAN": -0.235, "PBEsol": 0.022, "RPBE": -0.097}, "agreement": "The methods disagree on the sign. They span 0.257, or 218% of their mean size.", "sites": [{"height_ang": -1.13, "segregation_energy_eV": {"r2SCAN": -0.235, "PBEsol": 0.022, "RPBE": -0.097}, "r2SCAN": {"without_the_guest": {"stacking": "cubic", "neighbours_ang": "3 Os at 2.678, 6 Os at 2.738, 3 Os at 2.753", "bader_charge_e": -0.02}, "neighbours_ang": "3 Os at 2.678, 2 Os at 2.742, 1 Os at 2.749, 6 Os at 2.760", "move_off_the_site_ang": 0.02, "bader_charge_e": 0.62, "moment_muB": 2.79, "segregation_on_the_coarser_mesh_eV": -0.239}}, {"height_ang": -3.29, "segregation_energy_eV": {"r2SCAN": -0.024, "PBEsol": 0.01, "RPBE": -0.006}, "r2SCAN": {"without_the_guest": {"stacking": "hexagonal", "neighbours_ang": "3 Os at 2.661, 3 Os at 2.678, 6 Os at 2.738", "bader_charge_e": 0.02}, "neighbours_ang": "3 Os at 2.660, 3 Os at 2.692, 6 Os at 2.727", "move_off_the_site_ang": 0.0, "bader_charge_e": 0.6, "moment_muB": 2.59, "segregation_on_the_coarser_mesh_eV": -0.032}}, {"height_ang": -5.43, "segregation_energy_eV": {"r2SCAN": 0.017}, "r2SCAN": {"without_the_guest": {"stacking": "hexagonal", "neighbours_ang": "3 Os at 2.661, 3 Os at 2.684, 6 Os at 2.738", "bader_charge_e": 0.0}, "neighbours_ang": "3 Os at 2.643, 2 Os at 2.679, 1 Os at 2.684, 2 Os at 2.729, 4 Os at 2.734", "move_off_the_site_ang": 0.01, "bader_charge_e": 0.58, "moment_muB": 2.51, "segregation_on_the_coarser_mesh_eV": 0.01}}, {"height_ang": -9.76, "segregation_energy_eV": {"r2SCAN": -0.016}, "r2SCAN": {"without_the_guest": {"stacking": "hexagonal", "neighbours_ang": "6 Os at 2.675, 6 Os at 2.738", "bader_charge_e": 0.0}, "neighbours_ang": "6 Os at 2.669, 6 Os at 2.731", "move_off_the_site_ang": 0.0, "bader_charge_e": 0.59, "moment_muB": 2.56, "segregation_on_the_coarser_mesh_eV": -0.018}}, {"height_ang": -11.91, "role": "the reference", "stands_at_eV": 0.0, "r2SCAN": {"without_the_guest": {"stacking": "hexagonal", "neighbours_ang": "3 Os at 2.673, 3 Os at 2.678, 6 Os at 2.738", "bader_charge_e": 0.0}, "neighbours_ang": "3 Os at 2.665, 3 Os at 2.670, 6 Os at 2.733", "move_off_the_site_ang": 0.0, "bader_charge_e": 0.58, "moment_muB": 2.54}}], "change_in_the_fault's_energy_for_each_percent_of_those_sites_mJ_per_m2": {"about": "It's an estimate for dilute guests spread at random, with no segregation. One part sums the energies on the 6 atomic planes of Os nearest the fault, and is uncertain by about 2.4, from the reference alone. The other is from the fault's own stress, as each per cent changes the lattice by −0.042%, taken as alike along all axes.", "r2SCAN": -14.1, "its_parts": {"from_the_sites": -12.0, "from_the_lattice": -2.2}}, "relaxation_volume_at_the_reference_from_the_cell's_pressure_r2SCAN_ang3": -1.8, "clean_fault_r2SCAN": {"energy_mJ_per_m2": 810, "expansion_along_the_normal_ang": 0.08, "volume_for_each_site_ang3": 14.06}, "perfect_crystal_r2SCAN": {"space_group": "P6_3/mmc (194)", "unstrained_cell_to_which_the_indices_refer": {"a_ang": 2.738, "b_ang": 2.738, "c_ang": 4.318, "alpha": 90.0, "beta": 90.0, "gamma": 120.0}, "bulk_modulus_at_fixed_shape_and_sites_GPa": 427}, "structures_r2SCAN": {"about": "The atoms are those nearest the guest, in Å from it, with z along the fault's normal.", "cell_ang": [[8.214, -4.743, 0.0], [0.0, 9.485, 0.0], [-1.369, -0.79, 25.987]], "at_a_height_of_-1.13_ang": ["Fe 0.000 0.000 0.000", "Os -1.353 -0.781 -2.173", "Os 0.004 1.569 -2.171", "Os 1.361 -0.781 -2.171", "Os 0.007 -1.592 2.233", "Os -1.375 0.802 2.233", "Os 1.388 0.802 2.233", "Os 1.370 2.395 -0.015", "Os 2.759 -0.011 -0.015", "Os 1.390 -2.384 -0.016", "Os -1.370 2.396 -0.016", "Os -1.389 -2.386 -0.016", "Os -2.761 -0.010 -0.016", "Os 0.004 -3.148 -2.171", "Os -2.725 1.578 -2.171", "Os 2.734 1.578 -2.171", "Os -2.719 -1.570 2.228", "Os 2.734 -1.570 2.225", "Os 0.007 3.153 2.225", "Os 0.003 0.002 -4.317", "Os -1.363 -0.787 4.393", "Os 0.003 1.579 4.392", "Os 1.369 -0.787 4.392", "Os -1.365 3.956 -2.183", "Os 2.743 -3.160 -2.183", "Os 4.114 -0.788 -2.183", "Os 1.375 3.956 -2.183", "Os -1.351 -3.939 2.237", "Os -4.087 0.800 2.237", "Os 1.367 -3.941 2.237"], "at_the_reference": ["Fe 0.000 0.000 0.000", "Os 0.001 -1.566 2.155", "Os -1.356 0.784 2.155", "Os 1.358 0.784 2.156", "Os 0.002 -1.565 -2.162", "Os -1.355 0.784 -2.162", "Os 1.359 0.785 -2.163", "Os -1.367 -2.364 -0.001", "Os -2.731 -0.002 -0.001", "Os 1.365 2.368 -0.001", "Os 2.733 -0.002 -0.001", "Os 1.371 -2.365 -0.001", "Os -1.363 2.370 -0.001", "Os -2.733 -1.578 2.148", "Os 2.735 -1.578 2.148", "Os 0.001 3.157 2.148", "Os -2.732 -1.577 -2.155", "Os 2.735 -1.577 -2.155", "Os 0.002 3.157 -2.155", "Os 0.001 0.001 4.306", "Os 0.003 0.002 -4.310", "Os -1.368 -3.953 2.153", "Os -4.107 0.792 2.153", "Os 1.369 -3.953 2.153", "Os -2.739 3.162 2.153", "Os 1.371 -3.953 -2.160", "Os -2.738 3.163 -2.160", "Os 2.741 3.163 -2.160", "Os 4.110 0.792 -2.160", "Os -4.106 -2.370 -0.001"]}, "notes_on_the_results": {"doubts": ["r²SCAN in VASP gave no result, as its run crashed, or ran out of time or memory.", "In PBEsol the largest moments at the main sites are 0, 1.76 and 0.64 μB, unlike r²SCAN's, so its energies are of another magnetic state.", "In RPBE the largest moments at the main sites are 1.57, 2.21 and 1.7 μB, unlike r²SCAN's, so its energies are of another magnetic state."]}, "run_times": ["r²SCAN relaxation of the perfect crystal, in our DFT code (2 atoms): 24 s on 8 vCPUs (AMD EPYC).", "r²SCAN relaxation of a fault, with single points of it and of the perfect crystal, in our DFT code (12 atoms): 602 s on 16 vCPUs (AMD EPYC 9755).", "a search of a guest's sites and forms on the learned potential PET-MAD (144 atoms): 61 s on 16 vCPUs (AMD EPYC).", "r²SCAN runs of the wide cell without a guest, in our DFT code, 2 runs (144 atoms): 214 to 1,464 s each on 16 vCPUs (AMD EPYC 9755).", "r²SCAN relaxation and single point of a guest at one site, in our DFT code (144 atoms): 4,009 s on 32 vCPUs (Intel Xeon).", "r²SCAN relaxation and single point of a guest at one site, in our DFT code, 4 runs (144 atoms): 73 to 82 s each on one H100.", "PBEsol search for the perfect crystal's volume, in our DFT code (2 atoms): 12 s on 8 vCPUs (AMD EPYC).", "PBEsol single points on r²SCAN's structures, in our DFT code, 3 runs (144 atoms): 36 to 78 s each on one H100.", "RPBE search for the perfect crystal's volume, in our DFT code (2 atoms): 15 s on 8 vCPUs (AMD EPYC).", "RPBE single points on r²SCAN's structures, in our DFT code, 3 runs (144 atoms): 36 to 40 s each on one H100."]}